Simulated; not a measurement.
{"material": "amorphous In₅₉Sn₃₁Zn₁₀ oxide", "nominal_atomic_percent": {"In": 22.65, "O": 61.61, "Sn": 11.9, "Zn": 3.84}, "how_its_cells_were_made": "The learned potential PET-MAD-S 1.6 cooled 6 melts of about 100 atoms (starting temperature 3500 to 3900 K) at 77 to 260 K/ps, with its pressure corrected to DFT's, to 45% of their starting temperature, and then to 300 K in a few ps. VASP, in r²SCAN+rVV10 without spin, then relaxed each glass's atoms and volume at 0 K. Springs kept the hot anions from pairing. So fast a quench leaves more disorder than a real glass has, and the composition may really crystallise or unmix.", "cell": "Number 3 of 6. One cell's values scatter about the glass's.", "atoms_in_the_cell": {"In": 22, "O": 61, "Sn": 12, "Zn": 4}, "structure": {"method": "A learned potential's quench, last relaxed in r²SCAN+rVV10 by our DFT code.", "cubic_cell_side_angstrom": 10.948, "positions_angstrom": {"In": [[6.41, 2.76, 6.6], [1.9, 0.24, 3.15], [9.78, 1.54, 4.65], [6.65, 4.11, 3.06], [10.54, 7.83, 7.35], [4.35, 5.04, 5.09], [6.86, 0.34, 3.05], [10.07, 9.11, 4.13], [6.08, 2.09, 10.81], [0.31, 10.58, 0.51], [1.15, 2.61, 10.16], [9.55, 5.02, 5.66], [5.57, 8.13, 1.51], [7.56, 6.3, 7.72], [4.56, 7.54, 7.49], [1.09, 7.61, 1.77], [2.55, 2.54, 6.36], [3.89, 8.4, 4.32], [1.33, 5.1, 8.43], [7.27, 7.46, 4.67], [4.53, 4.32, 8.87], [7.76, 9.01, 9.69]], "O": [[5.52, 1.32, 4.22], [5.84, 6.03, 8.9], [3.91, 8.82, 0.32], [6.49, 3.01, 8.69], [4.62, 1.68, 1.37], [3.22, 0.66, 7.33], [4.28, 3.7, 6.89], [8.15, 5.35, 4.1], [0.12, 9.77, 7.75], [3.68, 10.1, 3.11], [6.04, 6.68, 6.24], [2.37, 7.25, 3.36], [2.83, 3.9, 10.18], [5.53, 7.43, 3.47], [1.14, 8.78, 0.05], [9.67, 10.59, 5.5], [10.77, 1.7, 0.59], [4.93, 0.45, 9.98], [0.38, 5.81, 6.63], [9.85, 3.84, 2.33], [8.19, 2.21, 10.58], [4.5, 4.29, 2.87], [3.25, 6.24, 8.66], [5.95, 0.62, 6.95], [1.52, 3.12, 7.96], [8.29, 4.36, 7.19], [3.15, 9.06, 8.56], [2.25, 6.32, 0.53], [5.34, 4.04, 10.89], [5.93, 8.92, 8.49], [10.62, 4.16, 9.62], [0.45, 9.63, 2.6], [4.38, 9.39, 6.1], [0.89, 0.62, 9.45], [2.92, 1.54, 4.6], [0.05, 5.71, 3.68], [8.96, 7.5, 8.81], [0.56, 8.21, 5.4], [0.48, 1.68, 3.36], [10.63, 3.36, 5.12], [8.24, 5.18, 9.85], [8.8, 7.8, 3.2], [8.94, 0.64, 2.79], [7.91, 1.71, 5.51], [10.31, 6.66, 1.03], [0.71, 6.97, 9.08], [8.86, 7.09, 6.13], [7.5, 5.31, 1.59], [6.04, 10.19, 1.48], [1.98, 3.7, 1.83], [7.14, 2.39, 2.02], [2.23, 4.44, 4.81], [2.22, 0.43, 1.07], [4.86, 6.29, 0.82], [7.14, 7.7, 0.19], [7.14, 9.67, 4.66], [9.46, 1.89, 7.95], [8.27, 10.22, 7.98], [6.09, 4.02, 5.02], [3.35, 6.76, 5.77], [9.34, 10.27, 10.45]], "Sn": [[9.23, 5.9, 2.48], [8.71, 3.41, 8.99], [0.77, 3.71, 3.38], [1.46, 6.44, 5.0], [4.11, 10.75, 0.88], [9.95, 0.16, 8.72], [9.09, 2.19, 1.45], [4.73, 10.5, 8.18], [6.57, 5.76, 10.81], [2.53, 7.73, 10.02], [7.69, 10.78, 6.2], [3.5, 4.77, 1.04]], "Zn": [[1.83, 10.49, 8.03], [4.23, 2.32, 3.17], [4.38, 0.23, 5.3], [10.0, 6.26, 10.13]]}}, "density": {"method": "The volume that VASP's r²SCAN+rVV10 gave after the learned potential's quench.", "known_error": "It was 4% from the measured density (root mean square) in 45 oxide glasses and dense films.", "g_per_cm3": 6.57}, "thermal_conductivity": {"method": "Calculated by the harmonic theory of Allen and Feldman, in r²SCAN+rVV10 without spin, by our plane-wave PAW DFT code. That relaxed the cell's atoms again at its volume, to 0.003 eV/Å, and found its force constants by perturbation theory, at 500 eV and Γ. They were interpolated to 4×4×4 wavevectors, with the long-ranged forces of the Born charges. A mode's diffusivity sums its couplings to the others by the heat flux, and we gave that sum's delta function a Gaussian's standard deviation of 1 meV, which is four spacings of the lower half of the modes. The modes have Bose–Einstein statistics, and the structure is frozen at every temperature. Anharmonicity, the long free paths of sound waves, any electrons' heat and a film's interfaces are left out.", "known_error": "It usually reads low, and it failed its check on films. For about 55 bulk oxide glasses at room temperature, it gave a median 0.8 of the measured value, and 0.65 to 1.1 for eight in ten. About a quarter of those were measured as diffusivities, which we multiplied by our own heat capacities. For 19 oxide and nitride films the median was 0.8 too, but that range was 0.5 to 1.6, and it predicted the changes between one laboratory's films no better than assuming none. In–Zn and In–Ga–Zn oxides read 0.45 to 0.75, and no oxide of Hf or Zr could be checked. Other temperatures are nearly unchecked, and the cold values can be much lower still, as Si₃N₄'s was at 100 K.", "at_300_k_w_per_m_k": 0.797, "along_x_y_and_z_at_300_k_w_per_m_k": [0.821, 0.742, 0.829], "by_temperature_w_per_m_k": {"100 K": 0.463, "150 K": 0.598, "200 K": 0.69, "250 K": 0.753, "300 K": 0.797, "400 K": 0.85, "500 K": 0.879, "600 K": 0.896}}, "dielectric_response": {"method": "Perturbation theory in r²SCAN+rVV10 by our DFT code, on a shifted 2×2×2 mesh, with the ions' part from the harmonic modes at Γ. One soft mode can dominate that part in a cell.", "known_error": "These weren't themselves checked against measurements. In 356 oxide cells both constants were a median 2% above those of a method in VASP, whose static constant erred by about 25% against measured oxides. That one was 1.6 to 1.8 times too high for five of nine films with much La or Zr, and only 0.4 to 0.6 of the four highest measured constants, those of Nb₂O₅, SrTa₂O₆, LaLuO₃ and a bismuth borate.", "electronic_dielectric_constant": 4.38, "static_dielectric_constant": 27.6, "mean_born_charges_e": {"In": 3.27, "O": -2.11, "Sn": 4.01, "Zn": 2.15}}, "notes_on_the_results": {"remarks": ["2 of the 6 melts showed Bragg peaks at first, and ended amorphous only when cooled again, faster."]}, "run_times": ["r²SCAN+rVV10 relaxation, perturbation theory with a field and Allen–Feldman sums in our DFT code (99 atoms): 721 s on 16 vCPUs (AMD EPYC)."]}